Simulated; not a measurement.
{"material": "amorphous Zn₄₇Si₂₁Sn₁₇W₁₅ oxide", "nominal_atomic_percent": {"O": 62.69, "Si": 7.84, "Sn": 6.34, "W": 5.6, "Zn": 17.54}, "how_its_cells_were_made": "The learned potential PET-MAD-S 1.6 cooled 6 melts of about 101 atoms (starting temperature 2300 to 4000 K) at 52 to 88 K/ps, with its pressure corrected to DFT's, to 45% of their starting temperature, and then to 300 K in a few ps. VASP, in r²SCAN+rVV10 without spin, then relaxed each glass's atoms and volume at 0 K. Springs kept the hot anions from pairing. So fast a quench leaves more disorder than a real glass has, and the composition may really crystallise or unmix.", "cell": "Number 3 of 6. One cell's values scatter about the glass's.", "atoms_in_the_cell": {"O": 64, "Si": 8, "Sn": 6, "W": 6, "Zn": 18}, "structure": {"method": "A learned potential's quench, last relaxed in r²SCAN+rVV10 by our DFT code.", "cubic_cell_side_angstrom": 10.873, "positions_angstrom": {"O": [[4.39, 10.35, 9.46], [2.33, 1.13, 10.04], [5.75, 6.12, 10.18], [9.09, 0.64, 6.17], [6.84, 10.18, 10.22], [6.93, 2.25, 1.56], [9.77, 9.92, 3.14], [9.58, 3.06, 1.65], [6.71, 4.13, 7.51], [7.29, 6.65, 7.89], [1.3, 4.56, 2.82], [1.27, 4.05, 5.82], [7.28, 1.24, 8.47], [9.4, 3.36, 7.05], [3.1, 8.48, 6.19], [0.29, 5.25, 9.13], [0.36, 1.45, 4.94], [0.72, 8.0, 1.74], [5.54, 6.78, 2.99], [0.34, 6.8, 4.43], [5.54, 8.58, 8.02], [4.78, 1.39, 0.41], [2.55, 0.75, 6.47], [7.11, 10.66, 4.78], [8.0, 9.51, 7.89], [8.47, 5.15, 9.81], [8.54, 1.81, 3.72], [4.37, 3.03, 6.25], [6.4, 10.09, 2.51], [4.83, 6.13, 7.71], [3.24, 9.15, 0.91], [0.54, 9.4, 6.14], [3.76, 5.19, 4.78], [1.18, 2.38, 7.81], [10.68, 7.75, 9.72], [4.35, 3.79, 2.33], [5.46, 0.24, 7.15], [4.21, 2.1, 8.81], [9.11, 9.02, 0.66], [6.94, 4.92, 1.6], [1.14, 7.12, 7.47], [5.32, 1.46, 3.77], [2.92, 7.45, 3.36], [0.22, 10.65, 0.74], [10.03, 5.58, 1.16], [7.07, 2.26, 5.8], [8.21, 7.19, 3.31], [8.97, 8.41, 5.33], [1.9, 9.44, 8.38], [1.84, 10.15, 3.3], [9.78, 2.39, 9.86], [4.61, 9.79, 4.41], [3.63, 4.11, 10.76], [6.04, 7.38, 5.61], [2.35, 7.03, 9.87], [2.76, 2.42, 4.23], [1.1, 3.34, 0.06], [6.25, 3.57, 9.83], [6.41, 4.47, 4.36], [8.7, 0.6, 1.35], [9.6, 5.97, 6.51], [2.73, 4.77, 8.26], [10.31, 0.02, 8.48], [8.87, 5.03, 4.15]], "Si": [[5.91, 7.21, 7.18], [8.43, 2.02, 2.1], [3.96, 0.93, 9.96], [0.93, 6.78, 9.07], [5.71, 10.79, 3.81], [7.98, 1.14, 5.1], [1.71, 8.59, 6.97], [9.74, 10.23, 1.55]], "Sn": [[9.23, 1.68, 8.05], [5.79, 2.29, 7.46], [5.44, 3.37, 0.75], [10.09, 4.21, 10.64], [4.62, 3.33, 4.25], [2.38, 3.18, 9.29]], "W": [[1.74, 2.24, 5.67], [6.46, 10.14, 8.49], [9.54, 6.73, 4.93], [2.2, 8.72, 2.31], [6.92, 5.77, 3.14], [6.86, 5.24, 9.09]], "Zn": [[3.86, 5.84, 9.53], [7.97, 4.06, 5.88], [10.02, 7.35, 0.71], [7.95, 9.16, 3.59], [3.7, 4.95, 6.64], [3.93, 10.29, 6.15], [2.5, 4.12, 1.51], [6.42, 0.28, 0.93], [10.31, 4.51, 2.8], [1.43, 0.41, 8.15], [3.08, 8.9, 9.86], [0.41, 1.51, 0.11], [4.43, 7.73, 4.61], [10.14, 9.57, 9.84], [0.32, 10.39, 4.45], [2.02, 5.64, 4.17], [0.06, 4.53, 7.26], [9.57, 9.66, 6.77]]}}, "density": {"method": "The volume that VASP's r²SCAN+rVV10 gave after the learned potential's quench.", "known_error": "It was 4% from the measured density (root mean square) in 45 oxide glasses and dense films.", "g_per_cm3": 5.48}, "thermal_conductivity": {"method": "Calculated by the harmonic theory of Allen and Feldman, in r²SCAN+rVV10 without spin, by our plane-wave PAW DFT code. That relaxed the cell's atoms again at its volume, to 0.003 eV/Å, and found its force constants by perturbation theory, at 500 eV and Γ. They were interpolated to 4×4×4 wavevectors, with the long-ranged forces of the Born charges. A mode's diffusivity sums its couplings to the others by the heat flux, and we gave that sum's delta function a Gaussian's standard deviation of 1.1 meV, which is four spacings of the lower half of the modes. The modes have Bose–Einstein statistics, and the structure is frozen at every temperature. Anharmonicity, the long free paths of sound waves, any electrons' heat and a film's interfaces are left out.", "known_error": "It usually reads low, and it failed its check on films. For about 55 bulk oxide glasses at room temperature, it gave a median 0.8 of the measured value, and 0.65 to 1.1 for eight in ten. About a quarter of those were measured as diffusivities, which we multiplied by our own heat capacities. For 19 oxide and nitride films the median was 0.8 too, but that range was 0.5 to 1.6, and it predicted the changes between one laboratory's films no better than assuming none. In–Zn and In–Ga–Zn oxides read 0.45 to 0.75, and no oxide of Hf or Zr could be checked. Other temperatures are nearly unchecked, and the cold values can be much lower still, as Si₃N₄'s was at 100 K.", "at_300_k_w_per_m_k": 0.614, "along_x_y_and_z_at_300_k_w_per_m_k": [0.628, 0.618, 0.595], "by_temperature_w_per_m_k": {"100 K": 0.358, "150 K": 0.464, "200 K": 0.532, "250 K": 0.58, "300 K": 0.614, "400 K": 0.659, "500 K": 0.685, "600 K": 0.701}}, "dielectric_response": {"method": "Perturbation theory in r²SCAN+rVV10 by our DFT code, on a shifted 2×2×2 mesh, with the ions' part from the harmonic modes at Γ. One soft mode can dominate that part in a cell.", "known_error": "These weren't themselves checked against measurements. In 356 oxide cells both constants were a median 2% above those of a method in VASP, whose static constant erred by about 25% against measured oxides. That one was 1.6 to 1.8 times too high for five of nine films with much La or Zr, and only 0.4 to 0.6 of the four highest measured constants, those of Nb₂O₅, SrTa₂O₆, LaLuO₃ and a bismuth borate.", "electronic_dielectric_constant": 3.55, "static_dielectric_constant": 10.8, "mean_born_charges_e": {"O": -1.87, "Si": 3.28, "Sn": 4.11, "W": 4.77, "Zn": 2.23}}, "run_times": ["r²SCAN+rVV10 relaxation, perturbation theory with a field and Allen–Feldman sums in our DFT code (102 atoms): 467 s on 16 vCPUs (AMD EPYC)."]}